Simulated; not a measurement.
{"formula": "C10H9ClO3", "space_group": "P-1", "property": "relaxed structure and formation energy", "method": {"name": "r²SCAN+rVV10", "program": "dft", "known_error": "On molecular and organic crystals with hydrogen in our tests, none with a Hubbard U, it put 14 formation energies 0.1 eV per atom below their measured enthalpies, and made volumes 5% too small, on average. Its competing phases and elements may have used any of our builds. Put on one zero, their energies agreed within 0.13 meV per atom in nine of ten, but about one magnetic run in fifty ended in another state."}, "notes": ["The hull is built from a list of measured and predicted phases of these elements, in the same method. Most of those were relaxed by a learned potential and then loosely by DFT, which in a few left the potential's cell as it was.", "The formation energy leaves out zero-point energy, which matters with so much hydrogen.", "The cohesive energy is relative to free atoms, and not to free molecules.", "An organic compound can lie far above the hull and still keep, since its bonds change only over high barriers.", "The groups are judged by their atoms' distances, and leave out bonds to metals.", "A label such as C1 counts that element's sites, in the structure's order.", "The formation energy is relative to graphite, H₂ molecules, O₂ molecules and Cl₂ molecules.", "Our list of phases has no other structure of this formula, so none was compared.", "In a crystal of molecules, the gap in r²SCAN+rVV10 was typically 35 to 45% narrower than by G₀W₀ in our tests."], "structure": {"cell": {"a": 4.951, "b": 7.838, "c": 11.799, "alpha": 99.82, "beta": 88.74, "gamma": 101.4}, "sites": [["C", "2i", 0.0073, 0.0586, 0.3263], ["C", "2i", 0.0563, 0.7789, 0.6665], ["C", "2i", 0.1357, 0.1051, 0.748], ["C", "2i", 0.2193, 0.0391, 0.4047], ["C", "2i", 0.2462, 0.7205, 0.7346], ["C", "2i", 0.3231, 0.7975, 0.8487], ["C", "2i", 0.3515, 0.5696, 0.6848], ["C", "2i", 0.3889, 0.4132, 0.1421], ["C", "2i", 0.4624, 0.4936, 0.2542], ["C", "2i", 0.5016, 0.7312, 0.91], ["H", "2i", 0.0439, 0.3213, 0.4027], ["H", "2i", 0.1603, 0.217, 0.7032], ["H", "2i", 0.2301, 0.9051, 0.8911], ["H", "2i", 0.2448, 0.4636, 0.095], ["H", "2i", 0.3349, 0.0928, 0.779], ["H", "2i", 0.3334, 0.3856, 0.5502], ["H", "2i", 0.374, 0.6048, 0.2946], ["H", "2i", 0.4182, 0.8718, 0.4485], ["H", "2i", 0.4428, 0.2089, 0.002], ["O", "2i", 0.2697, 0.8785, 0.3924], ["O", "2i", 0.2669, 0.4947, 0.5769], ["O", "2i", 0.3452, 0.1607, 0.4782], ["Cl", "2i", 0.0591, 0.829, 0.1244]], "relaxed_in": "r²SCAN+rVV10", "before_relaxation": {"source": "a measured one from the Crystallography Open Database", "space_group": "P-1", "cell": {"a": 5.121, "b": 7.85, "c": 11.986, "alpha": 99.26, "beta": 91.11, "gamma": 100.22}, "sites": [["C", "2i", 0.0082, 0.057, 0.3244], ["C", "2i", 0.0531, 0.7816, 0.667], ["C", "2i", 0.1287, 0.1049, 0.7496], ["C", "2i", 0.2204, 0.0373, 0.4047], ["C", "2i", 0.2451, 0.722, 0.7362], ["C", "2i", 0.3132, 0.7915, 0.8491], ["C", "2i", 0.3569, 0.5776, 0.6863], ["C", "2i", 0.3932, 0.4107, 0.1401], ["C", "2i", 0.4581, 0.4874, 0.2515], ["C", "2i", 0.4923, 0.7264, 0.9099], ["H", "2i", 0.0407, 0.3046, 0.3918], ["H", "2i", 0.157, 0.2023, 0.7054], ["H", "2i", 0.2348, 0.8856, 0.885], ["H", "2i", 0.2679, 0.4533, 0.0974], ["H", "2i", 0.3051, 0.0871, 0.7755], ["H", "2i", 0.315, 0.4077, 0.5615], ["H", "2i", 0.379, 0.5824, 0.2855], ["H", "2i", 0.3987, 0.8749, 0.438], ["H", "2i", 0.4629, 0.2235, 0.0131], ["O", "2i", 0.2764, 0.8779, 0.3911], ["O", "2i", 0.2799, 0.5092, 0.5769], ["O", "2i", 0.3366, 0.156, 0.4782], ["Cl", "2i", 0.059, 0.8348, 0.1281]]}}, "values": {"formation_energy_eV_per_atom": -0.314, "energy_above_hull_meV_per_atom": 209, "cohesive_energy_eV_per_atom": 5.01, "band_gap_eV": 2.34, "gap_is_direct": true, "least_direct_gap_eV": 2.34, "density_g_per_cm3": 1.6, "volume_Å3_per_atom": 9.61, "magnetic_order": "none", "covalent_groups_of_non_metals_per_formula_unit": {"C10H9ClO3": 1}, "dimensions_of_bonding": 0, "is_polar": false, "nearest_neighbours_Å": {"H–O": 0.98, "C–H": 1.08, "C–O": 1.25, "C–C": 1.36, "C–Cl": 1.82}, "neighbours": {"C1 and C5": "3 C at 1.36 to 1.48 Å", "C2, C6, C8, C9 and C10": "1 H at 1.08 Å and 2 C at 1.36 to 1.44 Å (C–C–C 120 to 130°)", "C3": "2 H at 1.08 and 1.09 Å (110° apart), 1 C at 1.48 Å and 1 Cl at 1.82 Å (C–C–Cl 113°)", "C4": "2 O at 1.25 and 1.31 Å (121° apart) and 1 C at 1.46 Å", "C7": "1 O at 1.35 Å and 2 C at 1.39 and 1.42 Å", "H1, H2, H3, H4, H5, H7 and H9": "1 C at 1.08 to 1.09 Å", "H6": "1 O at 0.98 Å, facing 1 O at 1.83 Å (O–H···O 161°)", "H8": "1 O at 1.01 Å, facing 1 O at 1.56 Å (O–H···O 172°)", "O1 and O2": "1 H at 0.98 to 1.01 Å and 1 C at 1.31 to 1.35 Å", "O3": "1 C at 1.25 Å", "Cl": "1 C at 1.82 Å"}, "lowest_mixture_of_other_formulas": [{"formula": "(H3O)Cl·2H2O", "space_group": "Cc", "share_of_atoms": 0.478, "formation_energy_eV_per_atom": -1.036, "structure_is_from": "the Materials Project"}, {"formula": "C", "share_of_atoms": 0.413}, {"formula": "CH4", "space_group": "I-43m", "share_of_atoms": 0.109, "formation_energy_eV_per_atom": -0.258, "structure_is_from": "the Materials Project"}], "energy_above_that_mixture_meV_per_atom": 209}, "measured": ["Measured at 173 K: a = 5.121 Å, b = 7.850 Å, c = 11.986 Å, α = 99.26°, β = 91.11° and γ = 100.22° (Olomola et al., The Journal of organic chemistry, 2016; COD 4036513). The relaxed volume is 5.4% smaller. In the measured cell, the relaxed fractional coordinates put every atom but H within 0.13 Å of its measured place, and every H within 0.24 Å. A measured place of H is often rough, above all where it was found with X-rays, which hardly see H and put it too near the atom that it is bonded to.", "Measured: volume 10.16 Å³/atom (173 K, diffraction)."], "notes_on_the_results": {"notes": ["DFT reaches this structure both by itself and after a learned potential has taken the relaxation's first steps. No distortion of lower symmetry was looked for, except any that an order of spins or orbitals brings, so the crystal may be unstable against one.", "Its volume ends 5% smaller than in the measured structure from which it began. The calculation leaves out thermal and zero-point expansion.", "The strongest bonds, judged by their lengths, form separate C₁₀H₉O₃Cl groups, and the shortest contact between those is H–O at 1.56 Å. Between atoms other than H it is O–O at 2.56 Å.", "No moments survive from a start with parallel spins.", "The band gap is direct, at the zone-boundary point k = (0.5, −0.5, 0). The valence bands are as high at a point near k = (−0.49, 0.29, 0.25), to within 0.01 eV. Here k is in the reciprocal axes of the conventional cell."]}, "run_times": {"relaxation_and_ground_state": ["The learned potential PET-MAD, first guess at the structure, which DFT may not use (46 atoms): 32 s on 4 vCPUs (AMD EPYC).", "r²SCAN+rVV10 single point, 2 runs (46 atoms, spin-polarised): 9 s (24 k-points) and 10 s (20 k-points) on 16 vCPUs (AMD EPYC).", "r²SCAN+rVV10 relaxation, 5 runs (46 atoms): from 8 s (24 k-points, 2 steps) to 26 s (20 k-points, 14 steps) on 16 vCPUs, summing to 81 s.", "r²SCAN+rVV10 single point with band energies, 2 runs (46 atoms, 24 k-points): 10 s (bands at 47 k-points) and 17 s (bands at 109 k-points) on 16 vCPUs (AMD EPYC).", "Together these used 36 vCPU-minutes."]}}